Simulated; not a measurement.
{"material": "amorphous Ge₀.₆Mg₀.₄O₁.₆ on GaN", "family": "amorphous insulators on GaN and silicon carbide", "design": {"channel": "GaN", "host": "Ge", "guest": "Mg", "share": 0.4, "nitrogen": 0}, "what": "one periodic stack of amorphous Ge₀.₆Mg₀.₄O₁.₆ and GaN(0001), with two interfaces", "formula": "Ga120Mg19Ge29H18N120O86", "method": "Quenched from the melt with the learned potential PET-MAD, and partly relaxed in r²SCAN with the channel's inner planes held. The barriers use this stack's line-up, HSE06 edges for the channel, and dielectric-dependent PBE0 edges for the vibrating glass. The channel is two mirrored halves, whose backs are capped with hydrogen and face each other across a gap.", "check_against_measurements": {"summary": "Barriers for holes were compared with 18 photoemission values from three groups, mostly of simple oxides on GaN. A change of insulator within one group's values was 0.63 eV off, against 1.03 eV for predicting no change, but among the metal oxides alone it was hardly better than predicting no change. Barriers for electrons failed the same check (1.6 eV off, no better than no change), and oxynitrides, the interface's own dipole and the other properties are unchecked.", "properties": {"barrier for holes": {"bar": "missed, with an error in a change of 0.63 eV, where 0.5 was allowed and predicting no change gives 1.03", "least_change_taken_as_resolved": "0.65 eV"}}, "failed": {"barrier for electrons": "an error in a change of 1.63 eV, against a bar of 0.50 and 1.60 for predicting no change"}}, "caveats": ["The hybrid's gaps of these glasses can miss those of real films by about 2 eV either way. Silica's is 9.9 eV against a measured 8.9 (Afanas'ev and Stesmans, 2000), and MgO's barriers on GaN are 2.3 eV for holes and 0.1 for electrons, against a measured 1.2 and 2.8 (Supardan and colleagues, 2019)."], "caution": "Some of these results are doubtful; see the notes after them.", "quench_ps": 13.8, "barriers_ev": {"electrons": 0.694, "holes": 2.253}, "r2scan_gap_at_one_k_point_ev": 2.361, "largest_force_left_ev_angstrom": 0.072, "structure_from_learned_potential": {"lattice_angstrom": [[9.567, 5.524, 0.0], [-9.567, 5.524, 0.0], [0.0, 0.0, 46.959]], "sites_fractional": [["Ga", 0.0062, 0.5017, 0.5985], ["Ga", 0.1682, 0.8365, 0.5967], ["Ga", 0.9995, 0.004, 0.5975], ["Ga", 0.1695, 0.3334, 0.5977], ["Ga", 0.3381, 0.6665, 0.597], ["Ga", 0.3356, 0.1703, 0.5959], ["Ga", 0.4996, 0.5024, 0.5967], ["Ga", 0.6714, 0.8352, 0.5975], ["Ga", 0.5077, 0.0043, 0.6001], ["Ga", 0.6679, 0.3379, 0.5967], ["Ga", 0.8365, 0.6678, 0.5962], ["Ga", 0.8189, 0.1574, 0.5989], ["N", 0.172, 0.6708, 0.584], ["N", 0.3377, 0.0015, 0.5839], ["N", 0.1662, 0.1668, 0.5836], ["N", 0.3346, 0.5, 0.5824], ["N", 0.5049, 0.8371, 0.5848], ["N", 0.5012, 0.3381, 0.5832], ["N", 0.6692, 0.6686, 0.5834], ["N", 0.8318, 0.0009, 0.5835], ["N", 0.6643, 0.172, 0.5833], ["N", 0.84, 0.5023, 0.5837], ["N", 0.0004, 0.8366, 0.5839], ["N", 0.9939, 0.3261, 0.586], ["Ga", 0.1675, 0.6672, 0.5425], ["Ga", 0.3346, 0.0001, 0.5426], ["Ga", 0.1665, 0.1669, 0.5422], ["Ga", 0.3337, 0.4999, 0.5418], ["Ga", 0.5008, 0.8345, 0.5429], ["Ga", 0.5003, 0.3341, 0.542], ["Ga", 0.6668, 0.667, 0.5421], ["Ga", 0.8329, 0.0002, 0.5422], ["Ga", 0.666, 0.1669, 0.5422], ["Ga", 0.8346, 0.5, 0.5423], ["Ga", 0.0001, 0.834, 0.5422], ["Ga", 0.9986, 0.3319, 0.5433], ["N", 0.0, 0.5, 0.5286], ["N", 0.1667, 0.8333, 0.5286], ["N", 0.0, 0.0, 0.5286], ["N", 0.1667, 0.3333, 0.5286], ["N", 0.3333, 0.6667, 0.5286], ["N", 0.3333, 0.1667, 0.5286], ["N", 0.5, 0.5, 0.5286], ["N", 0.6667, 0.8333, 0.5286], ["N", 0.5, 0.0, 0.5286], ["N", 0.6667, 0.3333, 0.5286], ["N", 0.8333, 0.6667, 0.5286], ["N", 0.8333, 0.1667, 0.5286], ["Ga", 0.0, 0.5, 0.4869], ["Ga", 0.1667, 0.8333, 0.4869], ["Ga", 0.0, 0.0, 0.4869], ["Ga", 0.1667, 0.3333, 0.4869], ["Ga", 0.3333, 0.6667, 0.4869], ["Ga", 0.3333, 0.1667, 0.4869], ["Ga", 0.5, 0.5, 0.4869], ["Ga", 0.6667, 0.8333, 0.4869], ["Ga", 0.5, 0.0, 0.4869], ["Ga", 0.6667, 0.3333, 0.4869], ["Ga", 0.8333, 0.6667, 0.4869], ["Ga", 0.8333, 0.1667, 0.4869], ["N", 0.1667, 0.6667, 0.4732], ["N", 0.3333, 1.0, 0.4732], ["N", 0.1667, 0.1667, 0.4732], ["N", 0.3333, 0.5, 0.4732], ["N", 0.5, 0.8333, 0.4732], ["N", 0.5, 0.3333, 0.4732], ["N", 0.6667, 0.6667, 0.4732], ["N", 0.8333, 1.0, 0.4732], ["N", 0.6667, 0.1667, 0.4732], ["N", 0.8333, 0.5, 0.4732], ["N", 0.0, 0.8333, 0.4732], ["N", 1.0, 0.3333, 0.4732], ["Ga", 0.1667, 0.6667, 0.4316], ["Ga", 0.3333, 1.0, 0.4316], ["Ga", 0.1667, 0.1667, 0.4316], ["Ga", 0.3333, 0.5, 0.4316], ["Ga", 0.5, 0.8333, 0.4316], ["Ga", 0.5, 0.3333, 0.4316], ["Ga", 0.6667, 0.6667, 0.4316], ["Ga", 0.8333, 1.0, 0.4316], ["Ga", 0.6667, 0.1667, 0.4316], ["Ga", 0.8333, 0.5, 0.4316], ["Ga", 0.0, 0.8333, 0.4316], ["Ga", 1.0, 0.3333, 0.4316], ["N", 0.0, 0.5, 0.4179], ["N", 0.1667, 0.8333, 0.4179], ["N", 0.0, 0.0, 0.4179], ["N", 0.1667, 0.3333, 0.4179], ["N", 0.3333, 0.6667, 0.4179], ["N", 0.3333, 0.1667, 0.4179], ["N", 0.5, 0.5, 0.4179], ["N", 0.6667, 0.8333, 0.4179], ["N", 0.5, 0.0, 0.4179], ["N", 0.6667, 0.3333, 0.4179], ["N", 0.8333, 0.6667, 0.4179], ["N", 0.8333, 0.1667, 0.4179], ["Ga", 0.0, 0.5, 0.3763], ["Ga", 0.1667, 0.8333, 0.3763], ["Ga", 0.0, 0.0, 0.3763], ["Ga", 0.1667, 0.3333, 0.3763], ["Ga", 0.3333, 0.6667, 0.3763], ["Ga", 0.3333, 0.1667, 0.3763], ["Ga", 0.5, 0.5, 0.3763], ["Ga", 0.6667, 0.8333, 0.3763], ["Ga", 0.5, 0.0, 0.3763], ["Ga", 0.6667, 0.3333, 0.3763], ["Ga", 0.8333, 0.6667, 0.3763], ["Ga", 0.8333, 0.1667, 0.3763], ["N", 0.1667, 0.6667, 0.3626], ["N", 0.3333, 1.0, 0.3626], ["N", 0.1667, 0.1667, 0.3626], ["N", 0.3333, 0.5, 0.3626], ["N", 0.5, 0.8333, 0.3626], ["N", 0.5, 0.3333, 0.3626], ["N", 0.6667, 0.6667, 0.3626], ["N", 0.8333, 1.0, 0.3626], ["N", 0.6667, 0.1667, 0.3626], ["N", 0.8333, 0.5, 0.3626], ["N", 0.0, 0.8333, 0.3626], ["N", 1.0, 0.3333, 0.3626], ["H", 0.3333, 1.0, 0.3409], ["H", 0.1667, 0.1667, 0.3409], ["H", 0.3333, 0.5, 0.3409], ["H", 0.5, 0.8333, 0.3409], ["H", 0.6667, 0.6667, 0.3409], ["H", 0.6667, 0.1667, 0.3409], ["H", 0.8333, 0.5, 0.3409], ["H", 0.0, 0.8333, 0.3409], ["H", 1.0, 0.3333, 0.3409], ["Ga", 0.0058, 0.4981, 0.001], ["Ga", 0.1691, 0.835, 0.0003], ["Ga", 0.0026, 0.998, 0.0016], ["Ga", 0.1675, 0.3323, 0.0011], ["Ga", 0.3381, 0.6662, 0.0004], ["Ga", 0.3394, 0.1711, 0.9998], ["Ga", 0.503, 0.4968, 0.9989], ["Ga", 0.6713, 0.8311, 0.9989], ["Ga", 0.5055, 0.0042, 0.9993], ["Ga", 0.6718, 0.3365, 0.9998], ["Ga", 0.8415, 0.6672, 0.999], ["Ga", 0.8393, 0.1685, 0.001], ["N", 0.171, 0.6686, 0.0135], ["N", 0.3362, 0.0013, 0.0131], ["N", 0.1699, 0.166, 0.0136], ["N", 0.3386, 0.4989, 0.0136], ["N", 0.5056, 0.8353, 0.0132], ["N", 0.5058, 0.3354, 0.0141], ["N", 0.6712, 0.6637, 0.0123], ["N", 0.8347, 0.9986, 0.0139], ["N", 0.6718, 0.1703, 0.0134], ["N", 0.839, 0.5012, 0.0134], ["N", 0.0028, 0.8314, 0.0145], ["N", 0.0033, 0.3331, 0.0153], ["Ga", 0.1674, 0.6671, 0.0552], ["Ga", 0.3339, 0.0003, 0.0549], ["Ga", 0.1674, 0.1666, 0.0553], ["Ga", 0.3345, 0.5, 0.0551], ["Ga", 0.5011, 0.834, 0.0548], ["Ga", 0.5009, 0.3339, 0.0553], ["Ga", 0.6672, 0.6662, 0.0545], ["Ga", 0.8329, 0.9995, 0.0553], ["Ga", 0.6672, 0.1673, 0.055], ["Ga", 0.8339, 0.5002, 0.055], ["Ga", 0.0002, 0.8325, 0.0556], ["Ga", 0.0003, 0.3333, 0.056], ["N", 0.0, 0.5, 0.0689], ["N", 0.1667, 0.8333, 0.0689], ["N", 0.0, 0.0, 0.0689], ["N", 0.1667, 0.3333, 0.0689], ["N", 0.3333, 0.6667, 0.0689], ["N", 0.3333, 0.1667, 0.0689], ["N", 0.5, 0.5, 0.0689], ["N", 0.6667, 0.8333, 0.0689], ["N", 0.5, 0.0, 0.0689], ["N", 0.6667, 0.3333, 0.0689], ["N", 0.8333, 0.6667, 0.0689], ["N", 0.8333, 0.1667, 0.0689], ["Ga", 0.0, 0.5, 0.1106], ["Ga", 0.1667, 0.8333, 0.1106], ["Ga", 0.0, 0.0, 0.1106], ["Ga", 0.1667, 0.3333, 0.1106], ["Ga", 0.3333, 0.6667, 0.1106], ["Ga", 0.3333, 0.1667, 0.1106], ["Ga", 0.5, 0.5, 0.1106], ["Ga", 0.6667, 0.8333, 0.1106], ["Ga", 0.5, 0.0, 0.1106], ["Ga", 0.6667, 0.3333, 0.1106], ["Ga", 0.8333, 0.6667, 0.1106], ["Ga", 0.8333, 0.1667, 0.1106], ["N", 0.1667, 0.6667, 0.1242], ["N", 0.3333, 1.0, 0.1242], ["N", 0.1667, 0.1667, 0.1242], ["N", 0.3333, 0.5, 0.1242], ["N", 0.5, 0.8333, 0.1242], ["N", 0.5, 0.3333, 0.1242], ["N", 0.6667, 0.6667, 0.1242], ["N", 0.8333, 1.0, 0.1242], ["N", 0.6667, 0.1667, 0.1242], ["N", 0.8333, 0.5, 0.1242], ["N", 0.0, 0.8333, 0.1242], ["N", 1.0, 0.3333, 0.1242], ["Ga", 0.1667, 0.6667, 0.1659], ["Ga", 0.3333, 1.0, 0.1659], ["Ga", 0.1667, 0.1667, 0.1659], ["Ga", 0.3333, 0.5, 0.1659], ["Ga", 0.5, 0.8333, 0.1659], ["Ga", 0.5, 0.3333, 0.1659], ["Ga", 0.6667, 0.6667, 0.1659], ["Ga", 0.8333, 1.0, 0.1659], ["Ga", 0.6667, 0.1667, 0.1659], ["Ga", 0.8333, 0.5, 0.1659], ["Ga", 0.0, 0.8333, 0.1659], ["Ga", 1.0, 0.3333, 0.1659], ["N", 0.0, 0.5, 0.1796], ["N", 0.1667, 0.8333, 0.1796], ["N", 0.0, 0.0, 0.1796], ["N", 0.1667, 0.3333, 0.1796], ["N", 0.3333, 0.6667, 0.1796], ["N", 0.3333, 0.1667, 0.1796], ["N", 0.5, 0.5, 0.1796], ["N", 0.6667, 0.8333, 0.1796], ["N", 0.5, 0.0, 0.1796], ["N", 0.6667, 0.3333, 0.1796], ["N", 0.8333, 0.6667, 0.1796], ["N", 0.8333, 0.1667, 0.1796], ["Ga", 0.0, 0.5, 0.2212], ["Ga", 0.1667, 0.8333, 0.2212], ["Ga", 0.0, 0.0, 0.2212], ["Ga", 0.1667, 0.3333, 0.2212], ["Ga", 0.3333, 0.6667, 0.2212], ["Ga", 0.3333, 0.1667, 0.2212], ["Ga", 0.5, 0.5, 0.2212], ["Ga", 0.6667, 0.8333, 0.2212], ["Ga", 0.5, 0.0, 0.2212], ["Ga", 0.6667, 0.3333, 0.2212], ["Ga", 0.8333, 0.6667, 0.2212], ["Ga", 0.8333, 0.1667, 0.2212], ["N", 0.1667, 0.6667, 0.2349], ["N", 0.3333, 1.0, 0.2349], ["N", 0.1667, 0.1667, 0.2349], ["N", 0.3333, 0.5, 0.2349], ["N", 0.5, 0.8333, 0.2349], ["N", 0.5, 0.3333, 0.2349], ["N", 0.6667, 0.6667, 0.2349], ["N", 0.8333, 1.0, 0.2349], ["N", 0.6667, 0.1667, 0.2349], ["N", 0.8333, 0.5, 0.2349], ["N", 0.0, 0.8333, 0.2349], ["N", 1.0, 0.3333, 0.2349], ["H", 0.3333, 1.0, 0.2566], ["H", 0.1667, 0.1667, 0.2566], ["H", 0.3333, 0.5, 0.2566], ["H", 0.5, 0.8333, 0.2566], ["H", 0.6667, 0.6667, 0.2566], ["H", 0.6667, 0.1667, 0.2566], ["H", 0.8333, 0.5, 0.2566], ["H", 0.0, 0.8333, 0.2566], ["H", 1.0, 0.3333, 0.2566], ["Mg", 0.687, 0.666, 0.9372], ["Ge", 0.3014, 0.0158, 0.6497], ["O", 0.2298, 0.525, 0.7988], ["O", 0.9729, 0.0217, 0.6356], ["O", 0.9148, 0.4772, 0.8092], ["O", 0.2745, 0.0175, 0.6862], ["Ge", 0.9025, 0.8977, 0.8079], ["Ge", 0.7004, 0.5544, 0.7207], ["O", 0.018, 0.0815, 0.8161], ["O", 0.5025, 0.4831, 0.9578], ["O", 0.988, 0.7981, 0.8094], ["O", 0.4081, 0.0992, 0.7404], ["O", 0.3745, 0.6543, 0.6345], ["O", 0.6658, 0.3519, 0.6357], ["Ge", 0.3281, 0.7192, 0.803], ["O", 0.0146, 0.4893, 0.9617], ["Ge", 0.5866, 0.9919, 0.6627], ["Mg", 0.3229, 0.4896, 0.9398], ["O", 0.6794, 0.3606, 0.9598], ["O", 0.44, 0.6366, 0.9092], ["O", 0.5229, 0.8237, 0.6757], ["Ge", 0.2952, 0.1102, 0.7657], ["Ge", 0.2102, 0.534, 0.7601], ["O", 0.9767, 0.1308, 0.7167], ["O", 0.1561, 0.8332, 0.9597], ["O", 0.6806, 0.1941, 0.822], ["O", 0.1408, 0.451, 0.9145], ["O", 0.2582, 0.6608, 0.8708], ["O", 0.8608, 0.1768, 0.9619], ["O", 0.1108, 0.3341, 0.8537], ["O", 0.6913, 0.8052, 0.6393], ["O", 0.629, 0.4851, 0.9123], ["O", 0.5423, 0.531, 0.6366], ["O", 0.3343, 0.1697, 0.6348], ["Ge", 0.413, 0.7597, 0.8909], ["O", 0.494, 0.5362, 0.8604], ["Ge", 0.1259, 0.4396, 0.654], ["O", 0.7017, 0.5033, 0.686], ["O", 0.2042, 0.5119, 0.6873], ["O", 0.8343, 0.8891, 0.7744], ["Ge", 0.5135, 0.6815, 0.6557], ["O", 0.0843, 0.067, 0.8727], ["Ge", 0.0104, 0.8492, 0.9415], ["O", 0.6829, 0.0512, 0.6297], ["Mg", 0.1253, 0.7918, 0.7814], ["O", 0.8737, 0.8249, 0.9155], ["O", 0.1965, 0.7368, 0.8198], ["Mg", 0.9924, 0.7584, 0.6625], ["Ge", 0.8991, 0.1952, 0.6929], ["O", 0.3418, 0.6657, 0.9614], ["O", 0.07, 0.7884, 0.863], ["O", 0.7813, 0.6107, 0.8629], ["O", 0.8353, 0.6502, 0.6361], ["O", 0.272, 0.3189, 0.7106], ["Ge", 0.8447, 0.9287, 0.6604], ["O", 0.2528, 0.9895, 0.7921], ["O", 0.0228, 0.6535, 0.69], ["Ge", 0.3369, 0.4986, 0.7052], ["Ge", 0.613, 0.4856, 0.8736], ["Ge", 0.5178, 0.3314, 0.9406], ["O", 0.6295, 0.3671, 0.7902], ["O", 0.5002, 0.7781, 0.8081], ["Ge", 0.6801, 0.5025, 0.6496], ["O", 0.1599, 0.3437, 0.9625], ["O", 0.355, 0.2824, 0.7779], ["Mg", 0.9717, 0.3427, 0.8849], ["Mg", 0.9032, 0.8139, 0.8738], ["O", 0.3641, 0.8421, 0.9166], ["Ge", 0.0114, 0.3282, 0.9416], ["Ge", 0.5264, 0.426, 0.7752], ["Mg", 0.9187, 0.6229, 0.8345], ["O", 0.8628, 0.6719, 0.9584], ["O", 0.8202, 0.2874, 0.7665], ["Ge", 0.0211, 0.1491, 0.8497], ["O", 0.2984, 0.31, 0.9073], ["Mg", 0.8654, 0.4982, 0.9374], ["O", 0.4383, 0.9798, 0.6397], ["Ge", 0.6918, 0.0214, 0.8803], ["Mg", 0.8432, 0.9978, 0.9402], ["Mg", 0.673, 0.1715, 0.9336], ["Mg", 0.939, 0.8852, 0.7318], ["Ge", 0.8832, 0.4045, 0.738], ["O", 0.7931, 0.8388, 0.8382], ["O", 0.0659, 0.8058, 0.7427], ["O", 0.7411, 0.7211, 0.7304], ["O", 0.2683, 0.7241, 0.7678], ["Mg", 0.5874, 0.6904, 0.831], ["O", 0.7747, 0.027, 0.6794], ["O", 0.1622, 0.0013, 0.9215], ["O", 0.9813, 0.9665, 0.9632], ["O", 0.3692, 0.193, 0.9613], ["Mg", 0.6469, 0.7398, 0.7643], ["O", 0.1105, 0.3452, 0.7565], ["Ge", 0.3893, 0.0001, 0.7099], ["O", 0.0048, 0.1649, 0.9191], ["O", 0.9141, 0.8627, 0.6847], ["Mg", 0.5117, 0.8433, 0.9451], ["O", 0.039, 0.6589, 0.9151], ["O", 0.8163, 0.5158, 0.7393], ["O", 0.553, 0.0717, 0.6926], ["O", 0.6491, 0.1519, 0.8787], ["O", 0.8618, 0.1232, 0.8652], ["O", 0.0685, 0.5437, 0.7395], ["O", 0.5111, 0.1986, 0.9188], ["O", 0.493, 0.5793, 0.6868], ["Mg", 0.2152, 0.9209, 0.8334], ["Mg", 0.3036, 0.456, 0.8808], ["Ge", 0.0975, 0.6632, 0.8804], ["O", 0.0605, 0.5318, 0.636], ["Ge", 0.5578, 0.1726, 0.8497], ["O", 0.6877, 0.9955, 0.917], ["O", 0.9721, 0.2775, 0.6616], ["O", 0.1372, 0.0839, 0.7484], ["O", 0.9894, 0.5058, 0.8624], ["O", 0.5408, 0.4464, 0.7379], ["Ge", 0.7607, 0.3312, 0.7976], ["Ge", 0.148, 0.1452, 0.9083], ["Ge", 0.1364, 0.2323, 0.735], ["O", 0.3029, 0.8178, 0.7148], ["O", 0.5149, 0.0128, 0.9604], ["O", 0.1527, 0.8661, 0.636], ["O", 0.5712, 0.5847, 0.7913], ["O", 0.8392, 0.2975, 0.7086], ["O", 0.3609, 0.577, 0.7392], ["O", 0.5599, 0.8552, 0.8676], ["Ge", 0.1193, 0.718, 0.7195], ["O", 0.8659, 0.3256, 0.9197], ["O", 0.5665, 0.3328, 0.8549], ["Mg", 0.355, 0.0229, 0.9362], ["Mg", 0.0783, 0.4755, 0.8275], ["Mg", 0.1825, 0.6681, 0.9421], ["O", 0.671, 0.82, 0.9593], ["O", 0.2111, 0.3696, 0.6351], ["O", 0.3959, 0.0322, 0.8486]]}, "structure_after_r2scan": {"lattice_angstrom": [[9.567, 5.524, 0.0], [-9.567, 5.524, 0.0], [0.0, 0.0, 46.959]], "sites_fractional": [["Ga", 0.0015, 0.4992, 0.5983], ["Ga", 0.1638, 0.8338, 0.5968], ["Ga", 0.9952, 0.0013, 0.598], ["Ga", 0.1655, 0.3316, 0.5977], ["Ga", 0.3339, 0.6641, 0.5968], ["Ga", 0.3321, 0.168, 0.5961], ["Ga", 0.4963, 0.5002, 0.5965], ["Ga", 0.6668, 0.8323, 0.5978], ["Ga", 0.5045, 0.0019, 0.6004], ["Ga", 0.6645, 0.336, 0.5968], ["Ga", 0.8323, 0.6654, 0.5966], ["Ga", 0.8148, 0.1553, 0.5988], ["N", 0.168, 0.6683, 0.5841], ["N", 0.3343, 0.9991, 0.5841], ["N", 0.1622, 0.1643, 0.5838], ["N", 0.3313, 0.4975, 0.5824], ["N", 0.5013, 0.8347, 0.5848], ["N", 0.4978, 0.3357, 0.5832], ["N", 0.6659, 0.6667, 0.5835], ["N", 0.828, 0.9987, 0.5839], ["N", 0.6609, 0.1701, 0.5833], ["N", 0.8361, 0.5008, 0.5838], ["N", 0.9963, 0.8343, 0.584], ["N", 0.9904, 0.3244, 0.5858], ["Ga", 0.167, 0.6671, 0.5424], ["Ga", 0.3343, 0.9998, 0.5427], ["Ga", 0.1659, 0.1665, 0.5424], ["Ga", 0.3333, 0.4995, 0.5417], ["Ga", 0.5004, 0.8343, 0.5429], ["Ga", 0.4998, 0.3338, 0.542], ["Ga", 0.6666, 0.6669, 0.5421], ["Ga", 0.8326, 0.0001, 0.5423], ["Ga", 0.6657, 0.1669, 0.5422], ["Ga", 0.8341, 0.4999, 0.5423], ["Ga", 0.9995, 0.8337, 0.5423], ["Ga", 0.9982, 0.3316, 0.5433], ["N", 0.0, 0.5, 0.5286], ["N", 0.1667, 0.8333, 0.5286], ["N", 0.0, 0.0, 0.5286], ["N", 0.1667, 0.3333, 0.5286], ["N", 0.3333, 0.6667, 0.5286], ["N", 0.3333, 0.1667, 0.5286], ["N", 0.5, 0.5, 0.5286], ["N", 0.6667, 0.8333, 0.5286], ["N", 0.5, 0.0, 0.5286], ["N", 0.6667, 0.3333, 0.5286], ["N", 0.8333, 0.6667, 0.5286], ["N", 0.8333, 0.1667, 0.5286], ["Ga", 0.0, 0.5, 0.4869], ["Ga", 0.1667, 0.8333, 0.4869], ["Ga", 0.0, 0.0, 0.4869], ["Ga", 0.1667, 0.3333, 0.4869], ["Ga", 0.3333, 0.6667, 0.4869], ["Ga", 0.3333, 0.1667, 0.4869], ["Ga", 0.5, 0.5, 0.4869], ["Ga", 0.6667, 0.8333, 0.4869], ["Ga", 0.5, 0.0, 0.4869], ["Ga", 0.6667, 0.3333, 0.4869], ["Ga", 0.8333, 0.6667, 0.4869], ["Ga", 0.8333, 0.1667, 0.4869], ["N", 0.1667, 0.6667, 0.4732], ["N", 0.3333, 1.0, 0.4732], ["N", 0.1667, 0.1667, 0.4732], ["N", 0.3333, 0.5, 0.4732], ["N", 0.5, 0.8333, 0.4732], ["N", 0.5, 0.3333, 0.4732], ["N", 0.6667, 0.6667, 0.4732], ["N", 0.8333, 1.0, 0.4732], ["N", 0.6667, 0.1667, 0.4732], ["N", 0.8333, 0.5, 0.4732], ["N", 0.0, 0.8333, 0.4732], ["N", 1.0, 0.3333, 0.4732], ["Ga", 0.1667, 0.6667, 0.4316], ["Ga", 0.3333, 1.0, 0.4316], ["Ga", 0.1667, 0.1667, 0.4316], ["Ga", 0.3333, 0.5, 0.4316], ["Ga", 0.5, 0.8333, 0.4316], ["Ga", 0.5, 0.3333, 0.4316], ["Ga", 0.6667, 0.6667, 0.4316], ["Ga", 0.8333, 1.0, 0.4316], ["Ga", 0.6667, 0.1667, 0.4316], ["Ga", 0.8333, 0.5, 0.4316], ["Ga", 0.0, 0.8333, 0.4316], ["Ga", 1.0, 0.3333, 0.4316], ["N", 0.0, 0.5, 0.4179], ["N", 0.1667, 0.8333, 0.4179], ["N", 0.0, 0.0, 0.4179], ["N", 0.1667, 0.3333, 0.4179], ["N", 0.3333, 0.6667, 0.4179], ["N", 0.3333, 0.1667, 0.4179], ["N", 0.5, 0.5, 0.4179], ["N", 0.6667, 0.8333, 0.4179], ["N", 0.5, 0.0, 0.4179], ["N", 0.6667, 0.3333, 0.4179], ["N", 0.8333, 0.6667, 0.4179], ["N", 0.8333, 0.1667, 0.4179], ["Ga", 0.0, 0.5, 0.3763], ["Ga", 0.1667, 0.8333, 0.3763], ["Ga", 0.0, 0.0, 0.3763], ["Ga", 0.1667, 0.3333, 0.3763], ["Ga", 0.3333, 0.6667, 0.3763], ["Ga", 0.3333, 0.1667, 0.3763], ["Ga", 0.5, 0.5, 0.3763], ["Ga", 0.6667, 0.8333, 0.3763], ["Ga", 0.5, 0.0, 0.3763], ["Ga", 0.6667, 0.3333, 0.3763], ["Ga", 0.8333, 0.6667, 0.3763], ["Ga", 0.8333, 0.1667, 0.3763], ["N", 0.1667, 0.6667, 0.3626], ["N", 0.3333, 1.0, 0.3626], ["N", 0.1667, 0.1667, 0.3626], ["N", 0.3333, 0.5, 0.3626], ["N", 0.5, 0.8333, 0.3626], ["N", 0.5, 0.3333, 0.3626], ["N", 0.6667, 0.6667, 0.3626], ["N", 0.8333, 1.0, 0.3626], ["N", 0.6667, 0.1667, 0.3626], ["N", 0.8333, 0.5, 0.3626], ["N", 0.0, 0.8333, 0.3626], ["N", 1.0, 0.3333, 0.3626], ["H", 0.3333, 1.0, 0.3409], ["H", 0.1667, 0.1667, 0.3409], ["H", 0.3333, 0.5, 0.3409], ["H", 0.5, 0.8333, 0.3409], ["H", 0.6667, 0.6667, 0.3409], ["H", 0.6667, 0.1667, 0.3409], ["H", 0.8333, 0.5, 0.3409], ["H", 0.0, 0.8333, 0.3409], ["H", 1.0, 0.3333, 0.3409], ["Ga", 0.0039, 0.4977, 0.001], ["Ga", 0.1673, 0.8353, 0.0003], ["Ga", 0.0009, 0.9985, 0.0018], ["Ga", 0.1657, 0.3323, 0.001], ["Ga", 0.3361, 0.6665, 0.0004], ["Ga", 0.3377, 0.1711, 0.0], ["Ga", 0.5009, 0.4966, 0.9992], ["Ga", 0.6695, 0.8312, 0.9991], ["Ga", 0.5041, 0.0046, 0.9989], ["Ga", 0.6699, 0.3368, 0.9998], ["Ga", 0.8398, 0.6673, 0.9992], ["Ga", 0.8376, 0.1685, 0.0008], ["N", 0.1692, 0.6687, 0.0134], ["N", 0.3351, 0.0014, 0.013], ["N", 0.1686, 0.1665, 0.0136], ["N", 0.3366, 0.4992, 0.0135], ["N", 0.5039, 0.8357, 0.0131], ["N", 0.5044, 0.3355, 0.0142], ["N", 0.6697, 0.6638, 0.0124], ["N", 0.8332, 0.9989, 0.0139], ["N", 0.6702, 0.1705, 0.0132], ["N", 0.8377, 0.5013, 0.0134], ["N", 0.0015, 0.8318, 0.0145], ["N", 0.0018, 0.3331, 0.0153], ["Ga", 0.1671, 0.6672, 0.0551], ["Ga", 0.3338, 0.0002, 0.0548], ["Ga", 0.1672, 0.1668, 0.0553], ["Ga", 0.3341, 0.5, 0.0551], ["Ga", 0.5009, 0.8342, 0.0547], ["Ga", 0.5008, 0.334, 0.0554], ["Ga", 0.6671, 0.6662, 0.0546], ["Ga", 0.8327, 0.9997, 0.0553], ["Ga", 0.6669, 0.1672, 0.0549], ["Ga", 0.8337, 0.5003, 0.055], ["Ga", 0.0, 0.8326, 0.0556], ["Ga", 0.0001, 0.3332, 0.056], ["N", 0.0, 0.5, 0.0689], ["N", 0.1667, 0.8333, 0.0689], ["N", 0.0, 0.0, 0.0689], ["N", 0.1667, 0.3333, 0.0689], ["N", 0.3333, 0.6667, 0.0689], ["N", 0.3333, 0.1667, 0.0689], ["N", 0.5, 0.5, 0.0689], ["N", 0.6667, 0.8333, 0.0689], ["N", 0.5, 0.0, 0.0689], ["N", 0.6667, 0.3333, 0.0689], ["N", 0.8333, 0.6667, 0.0689], ["N", 0.8333, 0.1667, 0.0689], ["Ga", 0.0, 0.5, 0.1106], ["Ga", 0.1667, 0.8333, 0.1106], ["Ga", 0.0, 0.0, 0.1106], ["Ga", 0.1667, 0.3333, 0.1106], ["Ga", 0.3333, 0.6667, 0.1106], ["Ga", 0.3333, 0.1667, 0.1106], ["Ga", 0.5, 0.5, 0.1106], ["Ga", 0.6667, 0.8333, 0.1106], ["Ga", 0.5, 0.0, 0.1106], ["Ga", 0.6667, 0.3333, 0.1106], ["Ga", 0.8333, 0.6667, 0.1106], ["Ga", 0.8333, 0.1667, 0.1106], ["N", 0.1667, 0.6667, 0.1242], ["N", 0.3333, 1.0, 0.1242], ["N", 0.1667, 0.1667, 0.1242], ["N", 0.3333, 0.5, 0.1242], ["N", 0.5, 0.8333, 0.1242], ["N", 0.5, 0.3333, 0.1242], ["N", 0.6667, 0.6667, 0.1242], ["N", 0.8333, 1.0, 0.1242], ["N", 0.6667, 0.1667, 0.1242], ["N", 0.8333, 0.5, 0.1242], ["N", 0.0, 0.8333, 0.1242], ["N", 1.0, 0.3333, 0.1242], ["Ga", 0.1667, 0.6667, 0.1659], ["Ga", 0.3333, 1.0, 0.1659], ["Ga", 0.1667, 0.1667, 0.1659], ["Ga", 0.3333, 0.5, 0.1659], ["Ga", 0.5, 0.8333, 0.1659], ["Ga", 0.5, 0.3333, 0.1659], ["Ga", 0.6667, 0.6667, 0.1659], ["Ga", 0.8333, 1.0, 0.1659], ["Ga", 0.6667, 0.1667, 0.1659], ["Ga", 0.8333, 0.5, 0.1659], ["Ga", 0.0, 0.8333, 0.1659], ["Ga", 1.0, 0.3333, 0.1659], ["N", 0.0, 0.5, 0.1796], ["N", 0.1667, 0.8333, 0.1796], ["N", 0.0, 0.0, 0.1796], ["N", 0.1667, 0.3333, 0.1796], ["N", 0.3333, 0.6667, 0.1796], ["N", 0.3333, 0.1667, 0.1796], ["N", 0.5, 0.5, 0.1796], ["N", 0.6667, 0.8333, 0.1796], ["N", 0.5, 0.0, 0.1796], ["N", 0.6667, 0.3333, 0.1796], ["N", 0.8333, 0.6667, 0.1796], ["N", 0.8333, 0.1667, 0.1796], ["Ga", 0.0, 0.5, 0.2212], ["Ga", 0.1667, 0.8333, 0.2212], ["Ga", 0.0, 0.0, 0.2212], ["Ga", 0.1667, 0.3333, 0.2212], ["Ga", 0.3333, 0.6667, 0.2212], ["Ga", 0.3333, 0.1667, 0.2212], ["Ga", 0.5, 0.5, 0.2212], ["Ga", 0.6667, 0.8333, 0.2212], ["Ga", 0.5, 0.0, 0.2212], ["Ga", 0.6667, 0.3333, 0.2212], ["Ga", 0.8333, 0.6667, 0.2212], ["Ga", 0.8333, 0.1667, 0.2212], ["N", 0.1667, 0.6667, 0.2349], ["N", 0.3333, 1.0, 0.2349], ["N", 0.1667, 0.1667, 0.2349], ["N", 0.3333, 0.5, 0.2349], ["N", 0.5, 0.8333, 0.2349], ["N", 0.5, 0.3333, 0.2349], ["N", 0.6667, 0.6667, 0.2349], ["N", 0.8333, 1.0, 0.2349], ["N", 0.6667, 0.1667, 0.2349], ["N", 0.8333, 0.5, 0.2349], ["N", 0.0, 0.8333, 0.2349], ["N", 1.0, 0.3333, 0.2349], ["H", 0.3333, 1.0, 0.2566], ["H", 0.1667, 0.1667, 0.2566], ["H", 0.3333, 0.5, 0.2566], ["H", 0.5, 0.8333, 0.2566], ["H", 0.6667, 0.6667, 0.2566], ["H", 0.6667, 0.1667, 0.2566], ["H", 0.8333, 0.5, 0.2566], ["H", 0.0, 0.8333, 0.2566], ["H", 1.0, 0.3333, 0.2566], ["Mg", 0.6849, 0.6672, 0.9377], ["Ge", 0.2911, 0.0099, 0.6499], ["O", 0.2177, 0.5181, 0.7985], ["O", 0.9625, 0.0078, 0.6364], ["O", 0.9026, 0.4786, 0.8089], ["O", 0.2605, 0.0094, 0.6862], ["Ge", 0.8922, 0.8928, 0.8081], ["Ge", 0.6796, 0.543, 0.7214], ["O", 0.0093, 0.0768, 0.8159], ["O", 0.4965, 0.482, 0.9583], ["O", 0.9738, 0.7896, 0.8101], ["O", 0.3922, 0.088, 0.7407], ["O", 0.3619, 0.6461, 0.6344], ["O", 0.6577, 0.3477, 0.6357], ["Ge", 0.3221, 0.7125, 0.801], ["O", 0.0103, 0.4878, 0.9616], ["Ge", 0.5726, 0.9822, 0.6629], ["Mg", 0.3193, 0.4898, 0.9401], ["O", 0.6746, 0.3616, 0.9599], ["O", 0.4366, 0.6368, 0.9094], ["O", 0.5082, 0.8133, 0.6758], ["Ge", 0.2801, 0.1003, 0.766], ["Ge", 0.1918, 0.5217, 0.7597], ["O", 0.9595, 0.1219, 0.7171], ["O", 0.1532, 0.8341, 0.9597], ["O", 0.6825, 0.194, 0.8241], ["O", 0.1359, 0.4492, 0.9142], ["O", 0.2499, 0.6545, 0.8712], ["O", 0.8576, 0.1748, 0.9618], ["O", 0.0993, 0.3301, 0.8536], ["O", 0.679, 0.799, 0.6396], ["O", 0.6231, 0.4864, 0.9131], ["O", 0.5332, 0.5258, 0.6367], ["O", 0.3266, 0.1647, 0.6349], ["Ge", 0.4056, 0.7562, 0.8908], ["O", 0.4841, 0.5296, 0.8606], ["Ge", 0.1094, 0.4302, 0.6541], ["O", 0.6847, 0.4943, 0.6865], ["O", 0.187, 0.5022, 0.6875], ["O", 0.8207, 0.8791, 0.7747], ["Ge", 0.4999, 0.6722, 0.6558], ["O", 0.0726, 0.0623, 0.8728], ["Ge", 0.0066, 0.8493, 0.9419], ["O", 0.6704, 0.0455, 0.6299], ["Mg", 0.1093, 0.7808, 0.7823], ["O", 0.8705, 0.8269, 0.9162], ["O", 0.2021, 0.7389, 0.8203], ["Mg", 0.9827, 0.7547, 0.663], ["Ge", 0.8829, 0.1861, 0.6933], ["O", 0.3371, 0.6656, 0.9614], ["O", 0.0678, 0.7885, 0.863], ["O", 0.7754, 0.6212, 0.8648], ["O", 0.8255, 0.6454, 0.6366], ["O", 0.2531, 0.3073, 0.7104], ["Ge", 0.8316, 0.9194, 0.661], ["O", 0.2382, 0.9784, 0.7921], ["O", 0.0039, 0.6439, 0.6906], ["Ge", 0.3193, 0.4872, 0.7051], ["Ge", 0.6087, 0.4897, 0.8749], ["Ge", 0.5132, 0.3314, 0.941], ["O", 0.6023, 0.3341, 0.79], ["O", 0.4959, 0.7643, 0.803], ["Ge", 0.6706, 0.497, 0.65], ["O", 0.1562, 0.3434, 0.9623], ["O", 0.3385, 0.2716, 0.7786], ["Mg", 0.9636, 0.3405, 0.8848], ["Mg", 0.9041, 0.8221, 0.8744], ["O", 0.3577, 0.8402, 0.9162], ["Ge", 0.0065, 0.3261, 0.9414], ["Ge", 0.5125, 0.4112, 0.7759], ["Mg", 0.9018, 0.6176, 0.8358], ["O", 0.8605, 0.6724, 0.9586], ["O", 0.8112, 0.2814, 0.7676], ["Ge", 0.0118, 0.1453, 0.8492], ["O", 0.2918, 0.3066, 0.9065], ["Mg", 0.8605, 0.4963, 0.9376], ["O", 0.4265, 0.972, 0.64], ["Ge", 0.6841, 0.0129, 0.8796], ["Mg", 0.839, 0.9961, 0.9402], ["Mg", 0.6643, 0.1678, 0.9315], ["Mg", 0.916, 0.8688, 0.7337], ["Ge", 0.8643, 0.3938, 0.7383], ["O", 0.7824, 0.8386, 0.8382], ["O", 0.0461, 0.7923, 0.7438], ["O", 0.7173, 0.7077, 0.732], ["O", 0.2493, 0.7119, 0.7672], ["Mg", 0.5801, 0.6832, 0.831], ["O", 0.7598, 0.018, 0.6795], ["O", 0.1571, 0.0001, 0.9212], ["O", 0.9784, 0.967, 0.9634], ["O", 0.3657, 0.1922, 0.9616], ["Mg", 0.6249, 0.7311, 0.7669], ["O", 0.0946, 0.3336, 0.757], ["Ge", 0.3732, 0.9896, 0.7102], ["O", 0.9987, 0.1633, 0.9189], ["O", 0.8955, 0.8503, 0.6858], ["Mg", 0.5073, 0.8406, 0.9447], ["O", 0.0332, 0.6569, 0.9152], ["O", 0.7958, 0.5035, 0.74], ["O", 0.5376, 0.0592, 0.6933], ["O", 0.6369, 0.1407, 0.8802], ["O", 0.8523, 0.119, 0.8646], ["O", 0.05, 0.531, 0.7393], ["O", 0.5046, 0.2001, 0.9185], ["O", 0.4753, 0.5675, 0.6867], ["Mg", 0.2162, 0.9202, 0.8336], ["Mg", 0.2922, 0.4526, 0.8811], ["Ge", 0.091, 0.6613, 0.8804], ["O", 0.0444, 0.5229, 0.6363], ["Ge", 0.5584, 0.1784, 0.8511], ["O", 0.6815, 0.9853, 0.9162], ["O", 0.9557, 0.2682, 0.662], ["O", 0.1217, 0.0732, 0.7488], ["O", 0.9803, 0.5047, 0.8623], ["O", 0.5212, 0.4301, 0.7384], ["Ge", 0.7502, 0.3262, 0.7983], ["Ge", 0.1414, 0.1431, 0.9081], ["Ge", 0.1198, 0.2207, 0.7353], ["O", 0.2842, 0.8072, 0.7148], ["O", 0.5112, 0.0117, 0.9598], ["O", 0.1431, 0.8598, 0.636], ["O", 0.5673, 0.5703, 0.7927], ["O", 0.819, 0.2847, 0.7091], ["O", 0.343, 0.5654, 0.7391], ["O", 0.5476, 0.8497, 0.8662], ["Ge", 0.1007, 0.7074, 0.7201], ["O", 0.8596, 0.3237, 0.9196], ["O", 0.5957, 0.35, 0.8554], ["Mg", 0.3489, 0.0226, 0.9362], ["Mg", 0.0685, 0.4749, 0.8275], ["Mg", 0.1774, 0.6675, 0.9421], ["O", 0.667, 0.8194, 0.9596], ["O", 0.1957, 0.3605, 0.6356], ["O", 0.39, 0.0524, 0.8487]]}, "definitions": "The barrier for holes is the channel's valence edge less the insulator's, and that for electrons is the insulator's conduction edge less the channel's. By our own rule, the glass's valence edge passes over one filled level for every 20 anions, which in oxides usually puts it 0.2 to 0.7 eV under the highest, and with nitrogen can put it further. Its conduction edge passes over up to as many empty levels that are spread over fewer than ten atoms.", "notes_on_the_results": {"known_limit": "Against 12 measured cases on GaN and SiC, ten of this method's conduction edges were within about 0.8 eV, as often high as low. MgO's was about 3 eV too low, and that of an oxide of Al and Ti 1.5 eV too high. So a change in the barrier for electrons between insulators was no better than predicting none. "}, "run_times": ["r²SCAN and HSE06 on the channel's crystal (4 atoms): 11 s on 16 vCPUs (Intel Xeon).", "melt, quench and vibrations of the glass with PET-MAD, 6 runs (117 atoms): 1,031 to 1,097 s each on 4 vCPUs (Intel Xeon).", "r²SCAN relaxation of the glass in the DFT code, 6 runs (117 atoms): 153 to 381 s each on 16 vCPUs (AMD EPYC, Intel Xeon).", "levels of the glass in the DFT code, once with HSE06 and twice with dielectric-dependent PBE0, 6 runs (117 atoms): 289 to 491 s each on 16 vCPUs (AMD EPYC).", "melt and quench of the insulator on the channel with PET-MAD, 10 runs (302 atoms): 1,210 to 2,811 s each on 16 vCPUs (AMD EPYC).", "r²SCAN relaxation of the stack in the DFT code, 10 runs (392 atoms): 308 to 694 s each on 16 vCPUs (AMD EPYC, Intel Xeon)."]}